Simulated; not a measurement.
{"formula": "La6CuGa5", "space_group": "Cmmm", "property": "optical response and colour of a metal", "method": {"name": "r²SCAN", "program": "dft", "known_error": "In our tests on 21 metals, its reflectance near 633 nm missed the measured one by 4 percentage points in the median, but by 19 to 28 in copper, TiN and AuAl₂, and in an earlier test by 38 in VN."}, "notes": ["The spectrum is that of independent particles, without local fields or spin–orbit coupling. The free electrons' damping isn't calculated, but taken as 0.1 eV. The transitions between bands are smeared by 0.1 eV, and their lifetimes, which would smooth peaks and dips, are left out.", "A reflectance is a flat surface's at normal incidence, and the colour is that of its mirror reflection in daylight. They and ε are means over polarisations. The film is free-standing and has that mean ε, and the sunlight is AM1.5G. The sphere is far smaller than the wavelength, and a value for a range is a mean over photon energy. The dip is the lowest clear local minimum from 390 to 750 nm, and its place is only rough.", "r²SCAN misplaces the f levels of La, so the transitions from or to them are unreliable.", "The lowest plasmon is taken as the first energy at which ε₁ rises through zero with an ε₂ under 2, or under 5 if that zero is sharp. The strongest peak of energy loss can lie far higher. Over 8 eV ε₁ often grazes zero, so the plasmon can be many eV wide, and another zero could have counted. Its energy hasn't been tested against measurement."], "structure": {"cell": {"a": 5.31, "b": 15.952, "c": 7.534}, "sites": [["La", "4k", 0, 0, 0.2461], ["La", "8n", 0, 0.3352, 0.2474], ["Cu", "2b", 0.5, 0, 0], ["Ga", "2c", 0.5, 0, 0.5], ["Ga", "4i", 0, 0.1644, 0], ["Ga", "4j", 0, 0.1669, 0.5]], "relaxed_in": "r²SCAN", "starting_structure": "a calculated one from the Alexandria database"}, "values": {"unscreened_plasma_energy_of_free_electrons_eV": 2.58, "least_unscreened_plasma_energy_over_polarisations_eV": 2.46, "polarisation_of_plasmon_and_onset": "none, as they are those of the mean ε", "lowest_plasmon_eV": 12.33, "interband_onset_eV": null, "reflectance_percent": {"450 nm": 59, "550 nm": 61, "633 nm": 58, "650 nm": 59}, "permittivity_at_633_nm": {"ε1": -2.8, "ε2": 23}, "dip_in_reflectance": {"wavelength_nm": 620, "reflectance_percent": 58}, "interband_ε2": {"0.5 eV": 44, "0.75 eV": 28, "1 eV": 40, "1.25 eV": 43, "1.5 eV": 34, "2 eV": 23, "3 eV": 10, "5 eV": 7.1}, "plasmonic_quality_−ε1/ε2_at_633_nm": 0.12, "colour_CIELAB": {"L*": 82, "a*": -3, "b*": 1, "C*": 4}, "sunlight_absorbed_by_an_opaque_piece_percent": 39, "daylight_through_a_10_nm_film_percent": 19, "width_of_hyperbolic_range_eV": 0.0, "absorption_of_a_small_sphere_in_water_um2_per_um3": {"400 to 700 nm": 17, "700 to 1350 nm": 3.9}, "mean_interband_ε2_from_800_to_2500_nm": 37}, "ground_state": {"method": "r²SCAN", "program": "dft", "energy_above_hull_meV_per_atom": 83, "magnetic_order": "none"}, "notes_on_the_results": {"notes": ["The free electrons' plasma energy is 2.58 eV (2.5 along a, 2.6 along b and 2.7 along c). The mean ε₁ first rises through zero at 0.64 eV, but with an ε₂ of 33 that is too damped to count as a plasmon. The lowest zero that is sharp, or has little loss, is the plasmon at 12.33 eV.", "Up to 8 eV, the mean ε₂ of the transitions between bands has local peaks of 44 at 1.2 eV and 7.2 at 4.9 eV. It is already over 1 at 0.3 eV, the lowest energy that is looked at, so no onset is given. A clear window, in which it stays under 1 just above the plasmon, is looked for only where the plasmon lies under 5 eV.", "At 633 nm, depending on the polarisation, it reflects 57% along a, 58% along b and 59% along c, a contrast of 3 points by the unrounded values.", "Between 0.5 and 5 eV, a small sphere of it in water absorbs with its most prominent peak at 4.44 eV, where its cross-section for each volume is 79 μm² per μm³ and ε is −2.1 + 5.5i for the polarisation that absorbs most. The sphere's plasmon needs ε₁ near −3.5 and a small ε₂.", "From 0.60 eV to 0.70 eV, ε₁ is negative for one polarisation and positive for another. But to count as hyperbolic it has to be larger in size than ε₂ in both, and no such range is 0.05 eV wide. Within that stretch it comes nearest at 0.64 eV, where ε is −6.6 + 37i along a, 0.35 + 31i along b and 5.6 + 32i along c."]}, "run_times": {"this_property": ["r²SCAN single point with independent-particle optics (12 atoms, 192 k-points, 96-point k-mesh for the optics, 236 bands, k·p interpolation between the k-points): 3.9 min on 4 vCPUs (AMD EPYC)."]}}